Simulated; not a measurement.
{"material": "ScAu on GaN(000-1)", "family": "contacts to nitride semiconductors", "design": {"semiconductor": "GaN", "face": "(000-1)", "contact": "ScAu"}, "name": "ScAu on GaN(000-1)", "semiconductor": "GaN", "semiconductor_face": "(000-1)", "contact": "ScAu", "contact_structure": "relaxed from COD 1510291", "contact_space_group": "Pm-3m", "spin": "none, so any magnetic order is left out", "terminating_element": null, "segregated_element": null, "method": "Periodic cells of alternating semiconductor and contact, each with two interfaces and its own orientation of the contact, which takes the strain. The learned potential PET-MAD chose each cell's endings and arrangement. Our DFT code then relaxed all but the semiconductor's middle in r²SCAN (PAW, 480 eV). A barrier joins r²SCAN's Fermi level to the bulk's HSE06 band edges through the electrostatic potential in that middle, with spin–orbit coupling in the valence edge. It is the named face's, and the interface energy is the mean of that face's and the opposite one's. The interface energy is against the bulk semiconductor and the strained contact, whose strain energy is the learned potential's, at the chemical potentials given, which are in the middle of any range that is left free, and against the pure element for any added atoms. That with no reservoir has each cell at the potentials that favour it least, of those that the two crystals allow. A relaxation has settled once its forces are under 0.12 eV/Å and the next step promises under 0.03 eV, or once they are under 0.35 eV/Å and two steps have gained under 0.03 eV.", "check_against_measurements": {"summary": "This method failed its comparison with measurements on such contacts. Against published electron barriers of 13 contacts on GaN and AlN, it was 1.16 eV off (root mean square), though studies of n-type and p-type layers differ by more than that among themselves. Within one study, the difference between two contacts was 1.00 eV off, which is worse than the 0.42 eV of predicting none. AlGaN₂, BN, most compounds and interface energies are unchecked. That comparison came before the search was made to favour stoichiometric faces, and a rerun of most of its cases was still worse than predicting none. The calculated gaps of GaN and AlN are 3.15 and 5.61 eV, against a measured 3.43 (Liu et al., MRS Proceedings) and 6.02 (Physical Review B 82, 075208, 2010). So these values are this method's, and aren't known to be a real contact's.", "properties": {}}, "notes": ["with one cell, the barrier is that of the arrangement found, and another search could give a different one", "on this polar face the barrier is rough, as the potential's slope in the semiconductor's middle is followed in a straight line to the face", "every interface is clean and at 0 K; the search lets the outer 3 to 4 Å of each crystal mix, which for a reactive metal can take up most or all of the contact, as that may be only 11 Å thick", "the search is short and can miss the lowest arrangement, and the barriers have no image lowering or band bending", "the k-mesh is shifted to leave out the zone's centre, so states at a band's very edge aren't sampled; a negative barrier means that the Fermi level lies in the band, and its size is rough", "VASP supplied the band edges' small steps from the k-mesh to the true extrema, and the spin–orbit shift", "in choosing the cells, any more or less N than a stoichiometric face has was priced at whichever end of the semiconductor's range of chemical potentials favours it least", "the search could add or remove outer atoms, so the element that meets the contact needn't be the one that usually ends this face"], "caution": "Some of these results are doubtful; see the notes after them.", "electron_barrier_eV": 0.22, "hole_barrier_eV": 2.93, "hse06_band_gap_eV": 3.15, "interface_energy_J_per_m2": 0.91, "interface_energy_with_no_reservoir_J_per_m2": 1.7, "values_are": "means over the cells", "cells_without_a_result": 0, "barrier_standard_error_eV": 0.27, "barrier_standard_error_is": "from the 0.27 eV by which such a contact's cells usually scatter", "chemical_potentials_against_the_elements_eV": {"Ga": -0.65, "N": -0.65, "Sc": -0.88, "Au": -0.88}, "cells": [{"contact_face": "(111)", "contact_strains_percent": [1.8, 1.8], "area_angstrom2": 61.6, "formula": "Au18Ga55N59Sc22", "electron_barrier_eV": 0.22, "hole_barrier_eV": 2.93, "interface_energy_J_per_m2": 0.91, "rough_electron_barrier_at_the_opposite_face_eV": 1.86, "depth_of_the_deepest_atom_whose_bonding_differs_from_the_bulks_angstrom": 5.1, "k_mesh": [4, 4, 1], "largest_force_eV_per_angstrom": 0.102, "relaxation_settled": true, "thickest_mixed_layer_angstrom": 0.6, "contact_atoms": 40, "contact_atoms_over_3.6_angstrom_from_the_semiconductors": 25, "structure_from_the_learned_potential": {"lattice_angstrom": [[6.377, 5.523, 0.0], [-7.971, 2.761, 0.0], [-1.594, 0.913, 35.297]], "species": ["Au", "Au", "Au", "Sc", "Sc", "Sc", "Au", "Au", "Au", "N", "N", "N", "Sc", "Sc", "Sc", "Ga", "Ga", "Ga", "N", "N", "N", "N", "N", "N", "Ga", "N", "Ga", "Ga", "Ga", "Ga", "Ga", "Ga", "Ga", "Ga", "Ga", "Ga", "N", "N", "N", "N", "N", "N", "N", "Ga", "Ga", "Ga", "Ga", "Ga", "Ga", "Ga", "N", "N", "N", "N", "N", "N", "N", "Ga", "Ga", "Ga", "Ga", "Ga", "Ga", "Ga", "N", "N", "N", "N", "N", "N", "N", "Ga", "Ga", "Ga", "Ga", "Ga", "Ga", "Ga", "N", "N", "N", "N", "N", "N", "N", "Ga", "Ga", "Ga", "Ga", "Ga", "Ga", "Ga", "N", "N", "N", "N", "N", "N", "N", "Ga", "Ga", "Ga", "Ga", "Ga", "Ga", "Ga", "N", "N", "N", "N", "N", "N", "N", "Ga", "Ga", "Ga", "Ga", "Ga", "Ga", "Sc", "N", "N", "N", "N", "N", "N", "N", "Sc", "Sc", "Sc", "Au", "Au", "Au", "Sc", "Sc", "Sc", "Au", "Au", "Au", "Sc", "Sc", "Sc", "Au", "Au", "Au", "Sc", "Sc", "Sc", "Au", "Au", "Au", "Sc", "Sc", "Sc"], "cartesian_positions_angstrom": [[-4.216, 5.572, -14.094], [-1.117, 1.846, -14.087], [0.555, 6.396, -14.09], [-2.064, 7.454, -12.828], [-3.833, 2.771, -12.825], [1.116, 3.582, -12.823], [-1.588, 4.598, -13.109], [-6.381, 3.679, -12.296], [3.185, 5.522, -12.268], [-1.779, 6.711, -10.956], [-3.327, 3.39, -10.959], [0.317, 3.713, -10.961], [-3.555, 5.487, -10.988], [0.156, 5.869, -10.988], [-1.377, 2.458, -10.991], [-1.694, 6.609, -8.913], [-3.285, 3.508, -8.914], [0.195, 3.684, -8.916], [-3.318, 5.494, -8.95], [0.045, 5.646, -8.955], [-1.51, 2.658, -8.955], [-1.647, 8.232, -7.716], [-4.713, 2.74, -7.715], [1.575, 2.829, -7.717], [-6.377, 3.679, -7.917], [3.188, 5.522, -7.446], [3.489, 3.551, -7.646], [1.327, 6.243, -7.644], [-1.632, 1.247, -7.647], [-4.699, 2.81, -5.556], [-3.255, 5.552, -5.586], [-1.586, 2.687, -5.586], [0.06, 5.564, -5.589], [0.001, -0.096, -5.556], [1.512, 2.809, -5.554], [3.188, 5.523, -5.435], [-6.376, 3.681, -5.027], [3.087, 3.687, -4.825], [-3.148, 3.705, -4.903], [-1.593, 6.396, -4.903], [-1.547, 0.827, -4.824], [-0.041, 3.703, -4.903], [1.65, 6.529, -4.824], [-6.377, 3.682, -2.917], [3.188, 3.682, -2.917], [-3.188, 3.682, -2.917], [-1.594, 6.443, -2.917], [-1.594, 0.92, -2.917], [0.0, 3.682, -2.917], [1.594, 6.443, -2.917], [-4.783, 2.761, -2.277], [-3.188, 5.522, -2.277], [-1.594, 2.761, -2.277], [0.0, 5.522, -2.277], [0.0, 0.0, -2.277], [1.594, 2.761, -2.277], [3.188, 5.522, -2.277], [-4.783, 2.761, -0.32], [-3.188, 5.522, -0.32], [-1.594, 2.761, -0.32], [0.0, 5.522, -0.32], [0.0, 0.0, -0.32], [1.594, 2.761, -0.32], [3.188, 5.522, -0.32], [-6.377, 3.682, 0.32], [3.188, 3.682, 0.32], [-3.188, 3.682, 0.32], [-1.594, 6.443, 0.32], [-1.594, 0.92, 0.32], [0.0, 3.682, 0.32], [1.594, 6.443, 0.32], [-6.377, 3.682, 2.277], [3.188, 3.682, 2.277], [-3.188, 3.682, 2.277], [-1.594, 6.443, 2.277], [-1.594, 0.92, 2.277], [0.0, 3.682, 2.277], [1.594, 6.443, 2.277], [-4.783, 2.761, 2.917], [-3.188, 5.522, 2.917], [-1.594, 2.761, 2.917], [0.0, 5.522, 2.917], [0.0, 0.0, 2.917], [1.594, 2.761, 2.917], [3.188, 5.522, 2.917], [-4.778, 2.767, 4.857], [-3.188, 5.526, 4.864], [-1.593, 2.768, 4.86], [-0.003, 5.527, 4.857], [-0.002, 0.001, 4.86], [1.598, 2.763, 4.86], [3.19, 5.522, 4.857], [-6.377, 3.679, 5.511], [3.188, 3.685, 5.521], [-3.188, 3.683, 5.521], [-1.593, 6.446, 5.521], [-1.599, 0.926, 5.512], [0.005, 3.687, 5.512], [1.594, 6.446, 5.503], [1.594, 6.447, 7.425], [-1.606, 0.945, 7.44], [-6.388, 3.666, 7.44], [0.023, 3.686, 7.441], [3.199, 3.668, 7.458], [-3.178, 3.703, 7.458], [-1.615, 6.447, 7.459], [6.346, 5.535, 8.102], [1.602, 2.735, 8.104], [-1.572, 2.788, 8.104], [3.173, 5.53, 8.107], [0.011, 5.538, 8.108], [-4.779, 2.75, 8.107], [-3.188, 5.526, 8.133], [3.207, 5.528, 10.015], [-4.792, 2.778, 10.015], [-0.006, 5.514, 10.017], [-0.11, 0.073, 10.03], [1.593, 2.637, 10.032], [-1.48, 2.83, 10.032], [-3.186, 5.526, 10.252], [-1.671, 1.01, 10.741], [0.113, 3.714, 10.742], [-6.409, 3.576, 10.741], [-1.472, 6.542, 10.8], [3.048, 3.747, 10.8], [-3.17, 3.532, 10.802], [1.595, 6.446, 10.982], [-3.037, 1.993, 12.165], [1.652, 4.405, 12.165], [-0.206, 7.424, 12.168], [-0.523, 4.653, 13.895], [-5.284, 3.655, 13.899], [4.202, 5.518, 13.904], [-3.19, 5.529, 14.058], [-0.001, 1.845, 14.502], [1.594, 6.449, 14.836], [2.193, 3.581, 15.159], [-2.606, 2.881, 15.146], [-1.192, 7.362, 15.152], [-5.286, 3.738, 16.548], [4.286, 5.472, 16.551], [-0.591, 4.6, 16.545], [1.595, 6.444, 17.575], [-3.188, 5.522, 16.867], [-0.001, 1.84, 17.347], [2.051, 3.71, 18.293], [-2.645, 2.69, 18.296], [-1.001, 7.411, 18.296], [-5.367, 3.624, 19.476], [4.226, 5.602, 19.475], [-0.46, 4.592, 19.473], [1.595, 6.441, 20.378], [-3.195, 5.529, 19.639], [0.0, 1.841, 20.285]]}, "structure_relaxed_in_r2scan": {"lattice_angstrom": [[6.377, 5.523, 0.0], [-7.971, 2.761, 0.0], [-1.586, 0.907, 35.267]], "species": ["Au", "Au", "Au", "Sc", "Sc", "Sc", "Au", "Au", "Au", "N", "N", "N", "Sc", "Sc", "Sc", "Ga", "Ga", "Ga", "N", "N", "N", "N", "N", "N", "Ga", "N", "Ga", "Ga", "Ga", "Ga", "Ga", "Ga", "Ga", "Ga", "Ga", "Ga", "N", "N", "N", "N", "N", "N", "N", "Ga", "Ga", "Ga", "Ga", "Ga", "Ga", "Ga", "N", "N", "N", "N", "N", "N", "N", "Ga", "Ga", "Ga", "Ga", "Ga", "Ga", "Ga", "N", "N", "N", "N", "N", "N", "N", "Ga", "Ga", "Ga", "Ga", "Ga", "Ga", "Ga", "N", "N", "N", "N", "N", "N", "N", "Ga", "Ga", "Ga", "Ga", "Ga", "Ga", "Ga", "N", "N", "N", "N", "N", "N", "N", "Ga", "Ga", "Ga", "Ga", "Ga", "Ga", "Ga", "N", "N", "N", "N", "N", "N", "N", "Ga", "Ga", "Ga", "Ga", "Ga", "Ga", "Sc", "N", "N", "N", "N", "N", "N", "N", "Sc", "Sc", "Sc", "Au", "Au", "Au", "Sc", "Sc", "Sc", "Au", "Au", "Au", "Sc", "Sc", "Sc", "Au", "Au", "Au", "Sc", "Sc", "Sc", "Au", "Au", "Au", "Sc", "Sc", "Sc"], "cartesian_positions_angstrom": [[-4.223, 5.578, -14.119], [-1.123, 1.832, -14.104], [0.563, 6.379, -14.13], [-2.033, 7.438, -12.833], [-3.826, 2.79, -12.829], [1.073, 3.59, -12.843], [-1.601, 4.601, -13.081], [-6.364, 3.703, -12.374], [3.185, 5.52, -12.201], [-1.744, 6.709, -10.966], [-3.348, 3.406, -10.959], [0.309, 3.671, -10.966], [-3.556, 5.514, -10.991], [0.182, 5.843, -10.988], [-1.406, 2.443, -10.98], [-1.682, 6.598, -8.908], [-3.283, 3.524, -8.904], [0.184, 3.676, -8.906], [-3.319, 5.505, -8.976], [0.052, 5.64, -8.975], [-1.515, 2.659, -8.966], [-1.645, 8.237, -7.706], [-4.72, 2.737, -7.706], [1.583, 2.825, -7.705], [-6.378, 3.68, -7.857], [3.188, 5.521, -7.46], [3.502, 3.548, -7.643], [1.323, 6.238, -7.644], [-1.636, 1.251, -7.644], [-4.696, 2.799, -5.552], [-3.251, 5.548, -5.596], [-1.585, 2.694, -5.592], [0.053, 5.564, -5.595], [-0.009, -0.096, -5.552], [1.518, 2.816, -5.552], [3.188, 5.521, -5.44], [-6.377, 3.681, -5.02], [3.09, 3.692, -4.814], [-3.153, 3.704, -4.89], [-1.593, 6.401, -4.888], [-1.554, 0.829, -4.816], [-0.037, 3.701, -4.89], [1.653, 6.522, -4.815], [-6.377, 3.682, -2.917], [3.188, 3.682, -2.917], [-3.188, 3.682, -2.917], [-1.594, 6.443, -2.917], [-1.594, 0.92, -2.917], [0.0, 3.682, -2.917], [1.594, 6.443, -2.917], [-4.783, 2.761, -2.277], [-3.188, 5.522, -2.277], [-1.594, 2.761, -2.277], [0.0, 5.522, -2.277], [0.0, 0.0, -2.277], [1.594, 2.761, -2.277], [3.188, 5.522, -2.277], [-4.783, 2.761, -0.32], [-3.188, 5.522, -0.32], [-1.594, 2.761, -0.32], [0.0, 5.522, -0.32], [0.0, 0.0, -0.32], [1.594, 2.761, -0.32], [3.188, 5.522, -0.32], [-6.377, 3.682, 0.32], [3.188, 3.682, 0.32], [-3.188, 3.682, 0.32], [-1.594, 6.443, 0.32], [-1.594, 0.92, 0.32], [0.0, 3.682, 0.32], [1.594, 6.443, 0.32], [-6.377, 3.682, 2.277], [3.188, 3.682, 2.277], [-3.188, 3.682, 2.277], [-1.594, 6.443, 2.277], [-1.594, 0.92, 2.277], [0.0, 3.682, 2.277], [1.594, 6.443, 2.277], [-4.783, 2.761, 2.917], [-3.188, 5.522, 2.917], [-1.594, 2.761, 2.917], [0.0, 5.522, 2.917], [0.0, 0.0, 2.917], [1.594, 2.761, 2.917], [3.188, 5.522, 2.917], [-4.78, 2.765, 4.861], [-3.188, 5.524, 4.867], [-1.595, 2.766, 4.863], [-0.004, 5.525, 4.861], [-0.003, -0.001, 4.863], [1.597, 2.761, 4.863], [3.189, 5.52, 4.861], [-6.378, 3.678, 5.51], [3.188, 3.682, 5.521], [-3.188, 3.683, 5.521], [-1.595, 6.444, 5.521], [-1.598, 0.926, 5.51], [0.005, 3.684, 5.511], [1.594, 6.444, 5.5], [1.594, 6.445, 7.432], [-1.605, 0.941, 7.45], [-6.388, 3.666, 7.45], [0.02, 3.683, 7.45], [3.198, 3.666, 7.471], [-3.178, 3.701, 7.471], [-1.615, 6.445, 7.471], [6.349, 5.533, 8.105], [1.6, 2.736, 8.107], [-1.574, 2.783, 8.108], [3.175, 5.528, 8.096], [0.009, 5.534, 8.096], [-4.779, 2.751, 8.094], [-3.189, 5.524, 8.146], [3.201, 5.538, 10.023], [-4.802, 2.77, 10.02], [0.005, 5.506, 10.023], [-0.1, 0.07, 10.051], [1.583, 2.647, 10.053], [-1.488, 2.814, 10.055], [-3.189, 5.525, 10.281], [-1.671, 0.996, 10.752], [0.101, 3.713, 10.754], [-6.405, 3.583, 10.746], [-1.463, 6.535, 10.791], [3.044, 3.753, 10.797], [-3.178, 3.525, 10.795], [1.594, 6.447, 10.92], [-3.068, 2.007, 12.213], [1.672, 4.407, 12.218], [-0.208, 7.399, 12.206], [-0.514, 4.667, 13.874], [-5.286, 3.641, 13.884], [4.182, 5.513, 13.884], [-3.2, 5.519, 14.052], [-0.002, 1.837, 14.487], [1.582, 6.453, 14.847], [2.206, 3.567, 15.118], [-2.586, 2.908, 15.068], [-1.237, 7.35, 15.075], [-5.3, 3.734, 16.527], [4.286, 5.471, 16.517], [-0.554, 4.589, 16.51], [1.615, 6.484, 17.607], [-3.16, 5.488, 16.84], [-0.014, 1.82, 17.301], [2.073, 3.711, 18.273], [-2.635, 2.732, 18.268], [-1.012, 7.382, 18.262], [-5.377, 3.585, 19.437], [4.174, 5.63, 19.419], [-0.404, 4.628, 19.439], [1.599, 6.442, 20.422], [-3.186, 5.541, 19.652], [0.006, 1.841, 20.215]]}}], "notes_on_the_results": {"notes": ["in cell 1 one or more of the contact's atoms have at least four N neighbours, as in their nitride, which the mixed layer's thickness can miss; the barrier is that of this reacted interface", "at electron barriers under 0.29 eV the Fermi level is inside r²SCAN's own conduction band, whose electrons may hold the barrier up", "the search could add or remove atoms at the chemical potentials given, as if from a reservoir, and the interface energy includes what that gained; had the two crystals been their only source, with pure elements left over, the same cells would give 1.70 J/m², or less if those elements reacted in turn"]}, "run_times": ["structure search with the learned potential PET-MAD (154 atoms): 886 s on 16 vCPUs (AMD EPYC).", "r²SCAN relaxation in our DFT code (154 atoms): 183 s on 16 vCPUs (AMD EPYC).", "r²SCAN single point in our DFT code (154 atoms): 841 s on 16 vCPUs (AMD EPYC)."]}